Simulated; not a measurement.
{"material": "TiNiSi", "space_group": "Pnma (62)", "method": "Plane-wave PAW DFT in our DFT code, on a perfect, fully ordered crystal, which may really be disordered, or stable only at another pressure or temperature. The main method, r²SCAN, relaxed it at 0 K within its space group, and searched its primitive cell for a lower electronic or magnetic state. Its Fermi surface is in r²SCAN, PBEsol, LAK (the meta-GGA of Lebeda, Aschebrock and Kümmel) and HSE06, all from that structure and any moments, with no further search. Spin–orbit coupling is left out unless it's named. The interpolated bands were cut into sheets at a row of energies, for a thermal mean at 295 K, and Chambers's formula was summed over the electrons' semiclassical orbits on them, without magnetic breakdown. Except in any section on phonons, the scattering isn't calculated. Every state is assumed to have either the same mean free path λ or the same relaxation time, whose size then cancels from the weak-field Hall coefficient.", "definitions": "The Hall tensor R is that of E = (R B) × J, and is negative for electrons. Its mean is a third of its trace. The Hall density is 1/|eR|, from that mean, and counts the carriers only for a single round pocket. ρλ is the resistivity times an equal path, and its mean is that of the mean conductivity. The Hall mobility is the size of the mean R over the mean resistivity, so in an anisotropic metal it mixes directions. It's left out where the anisotropy is extreme, or puts it above the mobility for every choice of axes. The ballistic conductance is per area of the named plane. x lies along a, y in the plane of a and b, and z at right angles to both.", "tests": "Our tests, as shares of a Hall tensor's largest component (or of 0.5e-10 m³/C, if that is more), for assumed scattering: in the main method, finer meshes and sheets moved about 4,000 metals' tensors at 0 K by a median 0.3%, about one in 100 by over 10%, and the worst by 56%. Our own sum over the triangles stands in for the orbits where the usual sheets failed, where ρλ differs over tenfold between directions, or where the tensors at 0 and 295 K lie very far apart. In PBEsol, VASP with BoltzTraP2 repeated 131 cells of up to 8 atoms within a median 2.5% for equal paths and 5% for equal times, though a tenth were over about 20% off, and the worst 73%. The finer settings moved the mean transverse magnetoresistance at 100 T nm by a median 0.3% of itself and up to 20%, where it's over 0.001%. HSE06's k-mesh is twice as coarse as the others', and neither it nor the phonons' meshes were tested.", "lab_check": "Our Hall coefficients missed their lab check, which was fixed beforehand for equal paths. In 15 nonmagnetic compounds at room temperature, two of them silicides and none an aluminide, the main method's differed from the measured ones by a median 59%, with one sign wrong, and 5 of 14 elements' signs were wrong too. For equal times the compounds' differed by 57%, with no sign wrong. With the phonons' own scattering they differed by 39%, with no sign wrong, in the 14 that gave a value. Most of the measurements are of films or were read off figures, and three doubtful ones were left out. Other studies of three of our worst misses, which we looked for only afterwards, differ from those used by up to tenfold and lie nearer to ours, so these figures may overstate our errors up to twofold.", "series": ["Crystals in Pnma with 4 Ni, 4 Si and 4 X in the primitive cell: Hall coefficients", "Crystals in Pnma with 4 Si, 4 Ti and 4 X in the primitive cell: Hall coefficients", "Crystals in Pnma with 4 Ni, 4 Ti and 4 X in the primitive cell: Hall coefficients"], "doubts": ["Some of these results are doubtful; see the notes after them."], "with_the_phonons'_scattering": "Its phonons weren't calculated, so its stability is unchecked too.", "Hall_coefficient_at_295_K_for_assumed_scattering_1e-10_m3_C": {"r²SCAN": {"equal_mean_free_paths": {"field along a": -136.0, "field along b": 49.1, "field along c": 37.5, "mean": -16.4}, "equal_relaxation_times": {"field along a": -153.0, "field along b": 41.7, "field along c": 0.542, "mean": -36.9}}, "PBEsol": {"equal_mean_free_paths": {"field along a": -126.0, "field along b": 42.7, "field along c": 33.1, "mean": -16.8}, "equal_relaxation_times": {"field along a": -125.0, "field along b": 36.4, "field along c": 15.2, "mean": -24.5}}, "LAK": {"equal_mean_free_paths": {"field along a": -143.0, "field along b": 51.1, "field along c": 38.3, "mean": -17.9}, "equal_relaxation_times": {"field along a": -159.0, "field along b": 43.0, "field along c": 0.847, "mean": -38.5}}, "HSE06": {"equal_mean_free_paths": {"field along a": -172.0, "field along b": 69.9, "field along c": 55.4, "mean": -15.5}, "equal_relaxation_times": {"field along a": -202.0, "field along b": 56.1, "field along c": -2.51, "mean": -49.4}}}, "its_mean_for_equal_paths": {"sign": "All 4 methods with a value have it negative, though they share that assumption.", "range_across_methods_1e-10_m3_C": 2.4, "as_percent_of_their_mean_size": 14.0}, "from_that_mean": {"r²SCAN": {"sign": "as of electrons", "Hall_density_1e22_per_cm3": 0.38, "Hall_density_per_atom": 0.0492, "Hall_mobility_for_each_nm_of_path_cm2_V_s": 1.49}, "PBEsol": {"sign": "as of electrons", "Hall_density_1e22_per_cm3": 0.371, "Hall_density_per_atom": 0.048, "Hall_mobility_for_each_nm_of_path_cm2_V_s": 1.63}, "LAK": {"sign": "as of electrons", "Hall_density_1e22_per_cm3": 0.349, "Hall_density_per_atom": 0.0453, "Hall_mobility_for_each_nm_of_path_cm2_V_s": 1.59}}, "by_band_in_r²SCAN_for_equal_paths": {"about": "The bands near the Fermi level, upwards in energy, but for those with next to no part. Two that a screw axis sticks together on a face of the zone count as one.", "bands": [{"percent_of_the_conductivity": 42.7, "part_of_the_mean_Hall_coefficient_1e-10_m3_C": 56.0}, {"percent_of_the_conductivity": 57.3, "part_of_the_mean_Hall_coefficient_1e-10_m3_C": -72.4}]}, "magnetoresistance": {"about": "The rise of the resistivity in a field, in % and to no finer than 0.001, for equal paths. It depends only on the field times the path. A mean is over fields and currents along x, y and z. These values have no lab check.", "transverse_mean": {"r²SCAN": {"100 T nm": 3.5, "1000 T nm": 110.0}, "PBEsol": {"100 T nm": 3.9, "1000 T nm": 110.0}, "LAK": {"100 T nm": 3.7, "1000 T nm": 120.0}, "HSE06": {"100 T nm": 4.7, "1000 T nm": 150.0}}, "longitudinal_mean": {"r²SCAN": {"100 T nm": 1.2, "1000 T nm": 17.0}, "PBEsol": {"100 T nm": 1.5, "1000 T nm": 20.0}, "LAK": {"100 T nm": 1.3, "1000 T nm": 17.0}, "HSE06": {"100 T nm": 1.0, "1000 T nm": 15.0}}, "in_r²SCAN_at_100_T_nm": {"field along x": {"current along x": 1.6, "current along y": 4.6, "current along z": 6.9}, "field along y": {"current along x": 1.9, "current along y": 0.52, "current along z": 0.58}, "field along z": {"current along x": 3.9, "current along y": 3.3, "current along z": 1.5}}}, "Fermi_surface": {"r²SCAN": {"rho_lambda_1e-16_ohm_m2": {"along a": 139.0, "along b": 80.8, "along c": 132.0, "mean": 111.0}, "mean_speed_1e5_m_s": 2.4, "ballistic_conductance_1e15_S_m2": {"(001)": 0.0606, "(100)": 0.0574, "(010)": 0.0809, "(110)": 0.0772, "(101)": 0.0586, "(011)": 0.078, "(111)": 0.0752}}, "PBEsol": {"rho_lambda_1e-16_ohm_m2": {"along a": 120.0, "along b": 79.1, "along c": 125.0, "mean": 103.0}, "mean_speed_1e5_m_s": 2.23, "ballistic_conductance_1e15_S_m2": {"(001)": 0.0644, "(100)": 0.0642, "(010)": 0.0845, "(110)": 0.0815, "(101)": 0.0651, "(011)": 0.0811, "(111)": 0.0791}}, "LAK": {"rho_lambda_1e-16_ohm_m2": {"along a": 140.0, "along b": 81.4, "along c": 138.0, "mean": 113.0}, "mean_speed_1e5_m_s": 2.44, "ballistic_conductance_1e15_S_m2": {"(001)": 0.0585, "(100)": 0.0565, "(010)": 0.0801, "(110)": 0.0764, "(101)": 0.0574, "(011)": 0.0769, "(111)": 0.0742}}, "HSE06": {"rho_lambda_1e-16_ohm_m2": {"along a": 188.0, "along b": 93.6, "along c": 203.0, "mean": 143.0}, "mean_speed_1e5_m_s": 3.27, "ballistic_conductance_1e15_S_m2": {"(001)": 0.0428, "(100)": 0.0432, "(010)": 0.0677, "(110)": 0.0634, "(101)": 0.0417, "(011)": 0.0631, "(111)": 0.0604}}}, "at_0_K": {"Hall_coefficient_1e-10_m3_C": {"r²SCAN": {"equal_mean_free_paths": {"field along a": -191.0, "field along b": 57.3, "field along c": 40.2, "mean": -31.3}, "equal_relaxation_times": {"field along a": -207.0, "field along b": 47.8, "field along c": -2.63, "mean": -53.9}}, "PBEsol": {"equal_mean_free_paths": {"field along a": -181.0, "field along b": 53.6, "field along c": 36.1, "mean": -30.5}, "equal_relaxation_times": {"field along a": -174.0, "field along b": 43.3, "field along c": 19.4, "mean": -37.0}}, "LAK": {"equal_mean_free_paths": {"field along a": -200.0, "field along b": 59.6, "field along c": 40.5, "mean": -33.4}, "equal_relaxation_times": {"field along a": -218.0, "field along b": 49.5, "field along c": -5.76, "mean": -58.2}}, "HSE06": {"equal_mean_free_paths": {"field along a": -379.0, "field along b": 82.0, "field along c": 58.4, "mean": -79.5}, "equal_relaxation_times": {"field along a": -428.0, "field along b": 64.8, "field along c": -5.66, "mean": -123.0}}}, "largest_change_of_a_component_with_finer_meshes_and_sheets_in_r²SCAN": {"equal_mean_free_paths": {"1e-10_m3_C": 0.12, "percent_of_the_largest_component": 0.1}, "equal_relaxation_times": {"1e-10_m3_C": 0.08, "percent_of_the_largest_component": 0.0}}}, "copper_calculated_likewise": {"Hall_coefficient_at_295_K_1e-10_m3_C": {"with_the_phonons'_scattering": {"r²SCAN": -0.399, "PBEsol": -0.389, "RPBE": -0.477}, "equal_mean_free_paths": {"r²SCAN": -0.357, "PBEsol": -0.358, "LAK": -0.35, "HSE06": -0.375}, "equal_relaxation_times": {"r²SCAN": -0.452, "PBEsol": -0.453, "LAK": -0.444, "HSE06": -0.472}}, "transverse_magnetoresistance_at_100_T_nm_percent": {"r²SCAN": 0.027, "PBEsol": 0.027, "LAK": 0.027, "HSE06": 0.028}}, "structure_in_r²SCAN": {"conventional_cell": {"lengths_A": [6.1272, 3.6415, 6.9665], "angles_deg": [90.0, 90.0, 90.0]}, "primitive_vectors_A": [[6.1272, 0.0, 0.0], [0.0, 3.6415, 0.0], [0.0, 0.0, 6.9665]], "fractional_sites": [["Ti", 0.0219, 0.25, 0.1814], ["Ti", 0.4781, 0.75, 0.6814], ["Ti", 0.9781, 0.75, 0.8186], ["Ti", 0.5219, 0.25, 0.3186], ["Ni", 0.1402, 0.25, 0.5603], ["Ni", 0.3598, 0.75, 0.0603], ["Ni", 0.8598, 0.75, 0.4397], ["Ni", 0.6402, 0.25, 0.9397], ["Si", 0.2667, 0.25, 0.8786], ["Si", 0.2333, 0.75, 0.3786], ["Si", 0.7333, 0.75, 0.1214], ["Si", 0.7667, 0.25, 0.6214]]}, "notes_on_the_results": {"doubts": ["In r²SCAN its bands' parts of the mean Hall coefficient for equal paths nearly cancel, so unequal scattering could change even its sign."]}, "run_times": ["r²SCAN relaxation of the crystal, with a search for lower electronic states, in our DFT code (12 atoms): 279 s on 32 vCPUs (AMD EPYC 9755).", "r²SCAN Fermi sheets at 295 K, with their orbits in a magnetic field, in our DFT code (12 atoms): 266 s on 16 vCPUs (AMD EPYC 9755).", "r²SCAN Fermi sheets at 0 K, with their orbits in a magnetic field, in our DFT code, 2 runs (12 atoms): 96 to 141 s each on 16 vCPUs (Intel Xeon).", "PBEsol Fermi sheets at 295 K, with their orbits in a magnetic field, in our DFT code (12 atoms): 109 s on 16 vCPUs (AMD EPYC).", "PBEsol Fermi sheets at 0 K, with their orbits in a magnetic field, in our DFT code (12 atoms): 37 s on 16 vCPUs (Intel Xeon).", "LAK Fermi sheets at 295 K, with their orbits in a magnetic field, in our DFT code (12 atoms): 179 s on 16 vCPUs (Intel Xeon).", "LAK Fermi sheets at 0 K, with their orbits in a magnetic field, in our DFT code (12 atoms): 30 s on 16 vCPUs (AMD EPYC).", "HSE06 Fermi sheets at 295 K, with their orbits in a magnetic field, in our DFT code (12 atoms): 165 s on 16 vCPUs (AMD EPYC).", "HSE06 Fermi sheets at 0 K, with their orbits in a magnetic field, in our DFT code (12 atoms): 190 s on 16 vCPUs (AMD EPYC 9755)."]}